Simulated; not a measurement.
{"formula": "Bi2CdZrO6", "space_group": "R3", "property": "electric field gradients and quadrupole couplings", "method": {"name": "r²SCAN", "program": "dft", "known_error": "In our tests on 74 crystals, 83 quadrupole couplings of various elements lay typically 10% from the measured ones, and within 25% four times in five, though small ones can be far off."}, "notes": ["The gradients are for atoms at rest. Vzz is the tensor's principal value of largest size. A coupling is the size of eQVzz/h, for the isotope's tabulated quadrupole moment Q (Stone, IAEA, INDC(NDS)-0833, 2021, and for Bi arXiv:2503.19488). A site's number counts its element's sites in the structure's order. The gradients are calculated with harder PAW data than usual, which can change the gradients at elements other than Bi by about a tenth.", "Spin–orbit coupling is left out, which can move the gradients at and beside Bi. In our tests it moved some heavy elements' by next to nothing, and Bi's in Bi₂Se₃ by over half.", "The remaining notes are on the crystal's structure and ground state.", "With spin–orbit coupling a gap in r²SCAN is usually too narrow, so it needn't be nearer the real one than the gap without."], "caution": "Some of these results are doubtful; see the notes after them.", "structure": {"cell": {"a": 5.904, "c": 14.756}, "sites": [["Bi", "3a", 0, 0, 0], ["Bi", "3a", 0, 0, 0.5001], ["Cd", "3a", 0, 0, 0.2212], ["Zr", "3a", 0, 0, 0.7129], ["O", "9b", 0.0846, 0.7361, 0.77], ["O", "9b", 0.085, 0.3874, 0.2742]], "relaxed_in": "r²SCAN", "starting_structure": "a calculated one from the Alexandria database"}, "values": {"sites": {"Bi1": {"Vzz_1e21_V_per_m2": -19.5, "asymmetry": 0.0, "Vzz_axis": "along c", "isotope": "209Bi", "quadrupole_coupling_size_MHz": 199, "highest_NQR_line_MHz": 33.1}, "Bi2": {"Vzz_1e21_V_per_m2": -46.7, "asymmetry": 0.0, "Vzz_axis": "along c", "isotope": "209Bi", "quadrupole_coupling_size_MHz": 477, "highest_NQR_line_MHz": 79.5}, "Cd": {"Vzz_1e21_V_per_m2": 7.96, "asymmetry": 0.0}, "Zr": {"Vzz_1e21_V_per_m2": 7.34, "asymmetry": 0.0, "isotope": "91Zr", "quadrupole_coupling_size_MHz": 31.2, "highest_NQR_line_MHz": 9.37}, "O1": {"Vzz_1e21_V_per_m2": 3.73, "asymmetry": 0.28, "isotope": "17O", "quadrupole_coupling_size_MHz": 2.31, "highest_NQR_line_MHz": 0.683}, "O2": {"Vzz_1e21_V_per_m2": -4.14, "asymmetry": 0.98, "isotope": "17O", "quadrupole_coupling_size_MHz": 2.57, "highest_NQR_line_MHz": 0.68}}}, "ground_state": {"method": "r²SCAN", "program": "dft", "energy_above_hull_meV_per_atom": 48, "magnetic_order": "none"}, "notes_on_the_results": {"notes": ["By Löwdin's projections, Bi1's p orbital along the axis of Vzz holds 0.59 electrons, and the two across it 0.53 each on average; Bi2's p orbital along the axis of Vzz holds 0.64 electrons, and the two across it 0.53 each on average. These counts move charge from anions to cations, so they compare only between sites with like neighbours, and to about 0.03 electron. In our tests an imbalance of under 0.2 electron followed the gradient poorly.", "Where the asymmetry is near 1, Vzz's sign and axis say little.", "The remaining notes are on the crystal's structure and ground state.", "Without spin–orbit coupling, a wide gap in r²SCAN of an oxide of Bi is typically within about 10% of the measured edge of absorption."]}, "run_times": {"this_property": ["r²SCAN single point with electric field gradients (10 atoms, 320 k-points, 800 eV cutoff): 42 s on 4 vCPUs (Intel Xeon).", "r²SCAN single point (10 atoms, 320 k-points): 20 s on 4 vCPUs (Intel Xeon).", "Together these used 4.1 vCPU-minutes."]}}